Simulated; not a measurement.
{"formula": "LiAlSi2O6", "space_group": "C2/c", "property": "the elastic constants, and the bulk, shear and Young's moduli, in a hybrid", "method": {"name": "small strains in a hybrid, starting from the crystal as relaxed in B3LYP", "program": "dft", "run_in": "B3LYP", "as_run": ["The DFT code strained the relaxed crystal in B3LYP. Its stresses are corrected for a coarse k-mesh by runs of r²SCAN."], "in_general": "The crystal is strained slightly along each independent direction, in the hybrid that relaxed it and its own magnetic order. Each cell's atoms are relaxed on a coarse k-mesh, and r²SCAN's change of stress on a fine one corrects for that, except in a magnetic or correlated insulator, or where a strain nearly closes r²SCAN's gap. The moduli are Hill's means at 0 K. The DFT code relaxes the crystal and each strained cell's atoms, and gives the stresses. Our own scripts combine them and fit the constants."}, "notes": ["The DFT code strained the relaxed crystal in B3LYP. Its stresses are corrected for a coarse k-mesh by runs of r²SCAN."], "values": {"bulk_modulus_in_GPa": 135, "shear_modulus_in_GPa": 76, "Young's_modulus_in_GPa": 193}, "structure": {"cell": {"a": 9.596, "b": 8.445, "c": 5.252, "beta": 110.89}, "sites": [["Li", "4e", 0, 0.234, 0.25], ["Al", "4e", 0, 0.5962, 0.25], ["Si", "8f", 0.2062, 0.0928, 0.7389], ["O", "8f", 0.1102, 0.4175, 0.141], ["O", "8f", 0.1327, 0.2642, 0.6989], ["O", "8f", 0.1465, 0.0183, 0.4322]], "relaxed_in": "B3LYP", "starting_structure": "a measured one from the Crystallography Open Database"}, "notes_on_the_results": {"notes": ["Elastic constants in GPa (atoms relaxed under strains of about 1%, x along a and y in the plane of a and b): C₁₁ = 212, C₁₂ = 83.6, C₁₃ = 105, C₂₂ = 202, C₂₃ = 86.6, C₃₃ = 270, C₄₄ = 101, C₅₅ = 102, C₆₆ = 63.5, C₁₅ = 36.8, C₂₅ = 6.0, C₃₅ = −19.4, C₄₆ = 8.1.", "A polycrystal, by Hill's mean: bulk modulus 135 GPa, shear modulus 76.4 GPa, Young's modulus 193 GPa, Poisson's ratio 0.26.", "Held at the hybrid's lattice and not its own, and with its atoms relaxed, r²SCAN gives a bulk modulus of 133 GPa and a shear modulus of 79.7 GPa."]}, "run_times": {"this_calculation": ["r²SCAN relaxation in a fixed cell for the elastic constants, 9 runs (20 atoms, 96 k-points): from 21 s to 60 s (both of those: 8 steps) on 16 vCPUs, summing to 6.7 min.", "B3LYP relaxation in a fixed cell for the elastic constants, 8 runs (20 atoms, 18 k-points): from 69 s (5 steps) to 4.2 min (8 steps) on 16 vCPUs, summing to 18 min.", "r²SCAN single point for the elastic constants, 12 runs (20 atoms): from 4 s (18 k-points) to 15 s (96 k-points) on 4 vCPUs, summing to 88 s.", "r²SCAN single point for the elastic constants, 4 runs (20 atoms, 96 k-points): 3 to 6 s each on 16 vCPUs, summing to 17 s.", "Together these used 6.6 vCPU-hours."]}}